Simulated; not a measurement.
{"formula": "Ti2AlC", "space_group": "P6_3/mmc", "property": "relaxed structure and ground state", "method": {"name": "r²SCAN-L", "program": "VASP 6.6.1", "in_general": "The crystal is relaxed with density functional theory in VASP, a plane-wave PAW code, using r²SCAN-L, a meta-GGA functional that takes the density's Laplacian in place of the orbitals' kinetic energy, with spin. DFT starts from a learned potential's guess (PET-MAD or PET-OMat) where that lies near the starting structure, and from the starting structure too where the guess goes far. A few collinear magnetic orders are tried wherever a moment survives, and the relaxation keeps the starting symmetry unless such an order lowers it. All this is at 0 K, for perfectly ordered crystals, without zero-point energy, spin–orbit coupling, a Hubbard U or long-range dispersion forces. VASP gives the energies, forces and stresses, and our own optimiser moves the atoms and the cell, with the stress corrected for the finite cutoff. With moments it converges badly in VASP at these settings. In our tests on 16 small magnets a tenth of its runs failed, and only four crystals had a result after four or more hours on 16 CPUs. Four elements that it doesn't take here converged in it to energies that seem too low by over 0.1 eV per atom, and a compound could do the same.", "caveats": ["In our tests this functional took one or more elements, which it isn't run on, to energies that seem too low by over 0.1 eV per atom. A compound could do the same."]}, "structure": {"cell": {"a": 3.054, "c": 13.658}, "sites": [["Ti", "4f", "1/3", "2/3", 0.5842], ["Al", "2c", "1/3", "2/3", 0.25], ["C", "2a", 0, 0, 0]], "relaxed_in": "r²SCAN-L", "starting_structure": "a calculated one from the Materials Project", "before_relaxation": {"space_group": "P6_3/mmc", "cell": {"a": 3.057, "c": 13.686}, "sites": [["Ti", "4f", "1/3", "2/3", 0.584], ["Al", "2c", "1/3", "2/3", 0.25], ["C", "2a", 0, 0, 0]]}}, "values": {"volume_Å3_per_atom": 13.79, "density_g_per_cm3": 4.05, "formation_energy_eV_per_atom": -0.758, "band_gap_eV": 0.0, "magnetic_order": "none"}, "notes_on_the_results": {"notes": ["Relaxed Ti₂AlC: space group P6_3/mmc, 8 atoms in the primitive cell, 13.79 Å³ per atom, 4.05 g/cm³", "Neighbours: Ti has 3 C at 2.11 Å, 3 Al at 2.87 Å and 9 Ti (3 at 2.90 and 6 at 3.05 Å). Al has 6 Ti at 2.87 Å and 6 Al at 3.05 Å [anticuboctahedron]. C has 6 Ti at 2.11 Å [CTi₆ octahedron, angles 87 to 93°].", "Formation energy: −0.758 eV per atom, from hcp Ti (space group P6_3/mmc), fcc Al (space group Fm-3m) and graphite (space group P6_3/mmc).", "Magnetism: no moments. No lower state came from starting with parallel spins.", "Band gap (r²SCAN-L): none, so it is a metal. The density of states at the Fermi level, averaged over about 0.1 eV, is 0.34 per eV per atom."]}, "run_times": {"this_calculation": ["VASP, r²SCAN-L single point, 4 runs (8 atoms): from 3.5 min (363 k-points, light settings) to 11 min (507 k-points) on 4 vCPUs (AMD EPYC), summing to 27 min.", "The learned potential PET-OMat, finite-difference Hessian to precondition DFT's relaxation (8 atoms): 8 s on 4 vCPUs (AMD EPYC).", "VASP, r²SCAN-L relaxation (8 atoms, 300 k-points, 3 steps): 6.1 min on 16 vCPUs (AMD EPYC).", "VASP, r²SCAN-L single point with band energies (8 atoms, 507 k-points, bands at 114 k-points): 3.4 min on 16 vCPUs (AMD EPYC).", "Together these used 4.3 vCPU-hours."]}}